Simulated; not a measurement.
{"formula": "Ni15PdZn4", "space_group": "P4/mmm", "property": "plasma frequency and Fermi velocity", "method": {"name": "r²SCAN", "program": "The DFT code and BoltzTraP2 26.3.1", "known_error": "In our tests on 28 metals, its plasma frequencies missed the measured ones by 13% in the median and were mostly too high, most of all in the magnets Fe and FeSn, at 1.7 and 2.6 times the measured."}, "notes": ["BoltzTraP2 interpolated the bands from 1520 irreducible k-points. The sums over the Fermi surface are at 300 K, without spin–orbit coupling. The plasma frequency is Drude's, unscreened. All electrons are taken to have one mean free path λ, which isn't calculated. Correlations that make electrons heavier are left out.", "These are the figures of the magnetic order that is given, and can change much with that order.", "The remaining notes are on the crystal's structure and ground state.", "r²SCAN can give a metal moments that are too large, or that the real one lacks, and can choose the wrong order."], "structure": {"cell": {"a": 3.556, "c": 17.632}, "sites": [["Ni", "1a", 0, 0, 0], ["Ni", "2e", 0, 0.5, 0.5], ["Ni", "2g", 0, 0, 0.2023], ["Ni", "2g", 0, 0, 0.4008], ["Ni", "4i", 0, 0.5, 0.1036], ["Ni", "4i", 0, 0.5, 0.3017], ["Pd", "1c", 0.5, 0.5, 0], ["Zn", "2h", 0.5, 0.5, 0.2032], ["Zn", "2h", 0.5, 0.5, 0.4009]], "relaxed_in": "r²SCAN", "starting_structure": "a calculated one from the Alexandria database"}, "values": {"plasma_frequency_eV": 4.11, "rms_fermi_velocity_1e5_m_per_s": 2.96, "resistivity_times_mean_free_path_1e-16_ohm_m2": 11.6, "lowest_plasma_frequency_eV": 3.71, "highest_plasma_frequency_eV": 4.29, "resistivity_times_mean_free_path_along_best_axis_1e-16_ohm_m2": 10.3, "resistivity_times_mean_free_path_along_worst_axis_1e-16_ohm_m2": 15.3, "spin_polarisation_of_current_percent": 44}, "ground_state": {"method": "r²SCAN", "program": "dft", "energy_above_hull_meV_per_atom": 62, "magnetic_order": "ferromagnetic"}, "notes_on_the_results": {"notes": ["The plasma frequency is 4.29 eV in the ab plane and 3.71 along c, with a root mean square of 4.11.", "The resistivity times λ is 10.3 × 10⁻¹⁶ Ω m² in the ab plane and 15.3 along c, with a harmonic mean of 11.6.", "The mean plasma frequency is 3.49 eV for the majority spin and 2.17 eV for the minority spin, which add in squares. In these sums the two spins have 0.16 and 0.66 states per eV and atom, with root-mean-square velocities of 5.70 and 1.74 × 10⁵ m/s. With one relaxation time, the current's spin polarisation is 44%, in favour of the majority spin."]}, "run_times": {"this_property": ["r²SCAN single point with band energies, 22 runs (20 atoms, 1,014 k-points, spin-polarised): from 59 s (bands at 217 k-points) to 3.0 min (bands at 160 k-points) on 16 vCPUs, summing to 47 min.", "BoltzTraP2, band interpolation and Boltzmann transport, 5 runs (20 atoms, 36 bands): from 28 s (45 irreducible k-points) to 55 s (1,520 irreducible k-points) on 4 vCPUs (AMD EPYC), summing to 3.0 min.", "Together these used 13 vCPU-hours."]}}